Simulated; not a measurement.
{"formula": "LaCo5", "space_group": "P6/mmm", "property": "surface energy and work function", "of": {"face": "(1 0 -1 1)", "termination": "half a plane of Co, with Co at 0.48 Å and LaCo2 at 1.45 Å beneath it as cut"}, "method": {"name": "r²SCAN on a slab", "program": "dft", "known_error": "In our r²SCAN tests on four faces of Fe and Ni, work functions were 0.25 to 1.0 eV too low, and Fe's mean surface energy matched measurement; other magnets' are untested."}, "notes": ["The slab was started in the crystal's magnetic order, and no other was tried at the face.", "The surface stress is rough: in our test on one face of a metal, it went from 0.8 to 1.9 N/m with the mesh and the thickness.", "The moments are sizes, for each element's outermost atoms, however deep those lie. Each is within a sphere whose radius is about 0.4 of its atom's shortest bond, so a change in that bond at the face changes the value by that alone.", "The cut leaves half of one plane on each side, and a face that ends in a whole plane can have very different values.", "The cut breaks 33.1 Co–Co (2.43 to 2.97 Å), 26.5 La–Co (2.97 to 3.21 Å) and 3.3 La–La (3.84 Å) bonds per nm², for the two new faces together.", "The slab is bare and stoichiometric. A learned potential (PET-OMat) chose its cut and starting positions, from which r²SCAN relaxed it, with its middle held. A reconstruction may have been missed, and no other thickness was tried.", "The remaining notes are on the crystal's structure and ground state.", "A real form can lie above another if it is made at high pressure or temperature. DFT can also misrank two forms, as r²SCAN puts rutile above anatase, and hcp Co above bcc.", "r²SCAN puts the magnetic metals Cr, Fe and Co too low in energy beside many of their compounds, so one that has been made can seem unstable, most of all where that element is among its competing phases.", "r²SCAN can give a metal moments that are too large, or that the real one lacks, and can choose the wrong order."], "caution": "Some of these results are doubtful; see the notes after them.", "structure": {"cell": {"a": 5.142, "c": 3.844}, "sites": [["La", "1a", 0, 0, 0], ["Co", "2c", "1/3", "2/3", 0], ["Co", "3g", 0.5, 0, 0.5]], "relaxed_in": "r²SCAN", "starting_structure": "a measured one from the Crystallography Open Database", "slab": {"atoms": 48, "thickness_A": 11.6, "surface_cell": {"a": 6.42, "b": 9.7, "gamma": 76.3}}}, "values": {"surface_energy_J_per_m2": 1.74, "work_function_eV": 3.66, "tensile_surface_stress_averaged_over_directions_N_per_m": 1.6, "outer_atoms_move_out_from_slab_middle_A": {"Co": -0.18}, "moment_within_spheres_of_topmost_atoms_μB": {"Co": 2.01}, "their_moment_within_spheres_in_the_crystal_μB": {"Co": 1.83}}, "ground_state": {"method": "r²SCAN", "program": "dft", "energy_above_hull_meV_per_atom": 80, "magnetic_order": "ferromagnetic"}, "notes_on_the_results": {"notes": ["Those differ slightly, which adds to the error of any difference between the runs, and can by itself fail a check.", "Another cut of this face gives 1.76 J/m², as the mean of its two sides.", "The remaining notes are on the crystal's structure and ground state.", "The search of magnetic orders also led to another form, with space group Cmmm and 14.74 Å³ per atom, which is 14 meV per atom lower.", "Another structure of this formula, one from the Materials Project in space group Imma, lies 15 meV per atom below the crystal."]}, "run_times": {"this_property": ["The learned potential PET-OMat, first guess at the structure, which DFT may not use (6 atoms): 7 s on 4 vCPUs (AMD EPYC).", "The learned potential PET-OMat, screening and relaxations of candidate slabs, 3 runs (at most 96 atoms): from 65 s (1 face) to 6.3 min (12 faces) on 16 vCPUs (AMD EPYC), summing to 9.1 min.", "r²SCAN relaxation in a fixed cell, 3 runs (spin-polarised, cell with vacuum): from 85 s (18 atoms, 80 k-points, 6 steps) to 9.6 min (48 atoms, 24 k-points, 9 steps) on 16 vCPUs (AMD EPYC), summing to 14 min.", "r²SCAN single point, 5 runs (spin-polarised): from 70 s (6 atoms, 2,783 k-points) to 7.2 min (48 atoms, 54 k-points, cell with vacuum) on 16 vCPUs (AMD EPYC), summing to 15 min.", "r²SCAN single point (6 atoms, 2,475 k-points, spin-polarised): 3.1 min on 4 vCPUs (AMD EPYC).", "r²SCAN relaxation in a fixed cell (18 atoms, 64 k-points, spin-polarised, cell with vacuum, 4 steps): 3.6 min on 16 vCPUs (AMD EPYC).", "r²SCAN single point (18 atoms, 121 k-points, spin-polarised, cell with vacuum): 1.8 min on 16 vCPUs (AMD EPYC).", "r²SCAN single point (6 atoms, 2,057 k-points, spin-polarised): 73 s on 4 vCPUs (AMD EPYC).", "Together these used 12 vCPU-hours.", "These runs were for 4 cuts of its faces together."]}}